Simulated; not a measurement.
{"formula": "Cr2NiB2", "space_group": "Immm", "property": "dielectric response", "method": {"name": "PBEsol+U (U = 2.8 eV on Cr and 6.2 eV on Ni) perturbation theory, at 0 K", "program": "dft", "known_error": "In our tests of PBEsol on magnetic insulators, nearly all with a U, the electronic permittivity was typically 17% above the measured one (17 crystals, whose mean errors ran from 5 to 40%), and the static one typically 15% off, mostly too high, and at worst by about 43% (19, many measured at room temperature)."}, "notes": ["The remaining notes are on the crystal's structure and ground state.", "r²SCAN puts the magnetic metals Cr, Fe and Co too low in energy beside many of their compounds, so one that has been made can seem unstable, most of all where that element is among its competing phases.", "r²SCAN can choose the wrong magnetic order, or give one to a crystal that really has none."], "caution": "The crystal's structure or ground state is in some doubt; see the notes after the results.", "values": {"static_permittivity": null, "electronic_permittivity": null, "ionic_permittivity": null, "refractive_index": null, "principal_refractive_indices": null, "birefringence": null, "reflectance_below_the_gap": null, "electronic_polarisability_Å3_per_formula_unit": null, "static_permittivity_tensor": null, "electronic_permittivity_tensor": null, "born_charges_e": null, "infrared_active_frequencies_cm-1": null, "permittivity_that_each_adds": null, "other_optical_frequencies_cm-1": null, "highest_polar_longitudinal_frequency_cm-1": null}, "structure": {"cell": {"a": 2.968, "b": 4.452, "c": 6.874}, "sites": [["Cr", "4i", 0, 0, 0.2989], ["Ni", "2b", 0, 0.5, 0.5], ["B", "4g", 0, 0.3065, 0]], "relaxed_in": "r²SCAN", "starting_structure": "a guess, made by putting other elements into another crystal's structure, and relaxing or resizing it with learned potentials"}, "ground_state": {"method": "r²SCAN", "program": "dft", "energy_above_hull_meV_per_atom": 7, "magnetic_order": "antiferromagnetic"}, "notes_on_the_results": {"notes": ["No permittivity is given. In r²SCAN the gap is under 0.3 eV, so the crystal was relaxed again in PBEsol+U, with a U of 2.8 eV on Cr and 6.2 eV on Ni. These results are for that crystal, and the structure that is given is the one from which it began. The new cell is 7.3% larger. In PBEsol+U the crystal has no gap, so it screens a steady field completely.", "The remaining notes are on the crystal's structure and ground state.", "Calculated moments can open a gap as narrow as this crystal's in one that is really a metal, as r²SCAN's do in TaSe₂, though a real gap may also be wider."]}, "run_times": {"this_property": ["r²SCAN+U single point, 5 runs (5 atoms, spin-polarised): from 5 s (192 k-points) to 26 s (1,944 k-points) on 4 vCPUs, summing to 54 s.", "r²SCAN+U search for the lowest filling of the orbitals, 2 runs (5 atoms, 75 k-points, spin-polarised, light settings): 8 to 9 s each on 4 vCPUs (Intel Xeon).", "r²SCAN+U relaxation (5 atoms, 576 k-points, spin-polarised, 6 steps): 29 s on 4 vCPUs (Intel Xeon).", "r²SCAN+U relaxation (5 atoms, 864 k-points, spin-polarised, 4 steps): 6 s on 16 vCPUs (AMD EPYC).", "PBEsol+U single point, 5 runs (5 atoms, spin-polarised): from 5 s (96 k-points, light settings) to 25 s (1,944 k-points) on 4 vCPUs (Intel Xeon), summing to 48 s.", "PBEsol+U search for the lowest filling of the orbitals, 2 runs (5 atoms, 75 k-points, spin-polarised, light settings): 4 to 17 s each on 4 vCPUs (Intel Xeon).", "PBEsol+U relaxation (5 atoms, 864 k-points, spin-polarised, 7 steps): 32 s on 4 vCPUs (Intel Xeon).", "PBEsol+U single point with band energies (5 atoms, 1,944 k-points, bands at 677 k-points, spin-polarised): 16 s on 16 vCPUs (Intel Xeon).", "Together these used 19 vCPU-minutes."]}}